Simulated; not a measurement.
{"formula": "ErIr3B2", "space_group": "P6/mmm", "property": "Seebeck coefficient against doping and temperature", "of": {"carriers": "holes"}, "method": {"name": "Boltzmann equation at a constant relaxation time, on HSE06's bands without spin–orbit coupling", "program": "Our DFT code and BoltzTraP2 26.3.1", "known_error": "In our tests on five undoped semimetals at 300 K, it had the wrong sign in two, and missed the measured coefficients by 8 to 79 μV/K, while it gave another, Fe₂VAl, a false gap of about 1 eV. In later tests with our DFT code on ScAs and WSi₂, whose bands overlap by over 1 eV, it had the right signs, and missed their small coefficients by up to 7 μV/K. Our only test on a doped crystal whose bands overlap by over 0.1 eV in r²SCAN was Cu₃SbSe₄, which is really a semiconductor, and there it missed measured coefficients by up to 370 μV/K. Those tests were with spin–orbit coupling. Our tests had bands that were fitted to HSE06's levels at fewer k-points."}, "notes": ["Each mass is that of one parabolic band with as many holes and the same conductivity or Seebeck coefficient. Those are of the holes alone, and count the undoped crystal's own among them.", "The values without an axis are for grains of all orientations side by side.", "While one sign of carrier conducts, the coefficient depends on how the relaxation time changes with energy, and not on its length. The second set of values has scattering in proportion to the density of states, which in doped crystals missed measurements by more, nearly always falling short, and sometimes had the wrong sign. Among undoped semimetals it had the measured sign in CoSi, NbP, NbAs, TaAs and ScAs, but on r²SCAN's bands not in Fe₂VAl.", "Doping only moves the Fermi level in the static crystal's bands, which is crude at 10²¹ per cm³. Phonon drag and polarons are left out, and whether the crystal can be so doped or so heated isn't calculated.", "The remaining notes are on the crystal's structure and ground state.", "Er is calculated as trivalent, with its 4f electrons held in the core, so their moment and levels are left out. Its PAW file is pslibrary's, regenerated with an added f projector that was set by agreement with VASP.", "The ground state's values with spin–orbit coupling are our DFT code's without it, plus the changes that VASP finds in r²SCAN, since our DFT code can't add it with our PAW files that hold 4f electrons in the core."], "caution": "Some of these results are doubtful; see the notes after them.", "values": {"net_doping_per_cm3": [1e+18, 1e+19, 1e+20, 1e+21], "seebeck_coefficient_microvolt_per_K": {"300 K": [-4, -4, -4, -4], "600 K": [-9, -9, -9, -9], "900 K": [-14, -14, -13, -13]}, "seebeck_coefficient_with_scattering_by_density_of_states_microvolt_per_K": {"300 K": [-7, -7, -7, -8], "600 K": [-11, -11, -11, -13], "900 K": [-14, -14, -14, -16]}, "seebeck_coefficient_by_axis_microvolt_per_K": {"a": {"300 K": [-2, -2, -2, -4], "600 K": [-5, -5, -5, -9], "900 K": [-9, -9, -10, -14]}, "c": {"300 K": [-7, -7, -6, -5], "600 K": [-12, -12, -12, -8], "900 K": [-17, -17, -16, -12]}}, "conductivity_over_relaxation_time_1e18_per_ohm_m_s": {"300 K": [360, 360, 350, 340], "600 K": [360, 360, 350, 340], "900 K": [360, 360, 360, 340]}, "conductivity_over_relaxation_time_by_axis_1e18_per_ohm_m_s": {"a": {"300 K": [250, 250, 250, 240], "600 K": [250, 250, 250, 240], "900 K": [240, 240, 240, 230]}, "c": {"300 K": [570, 570, 560, 540], "600 K": [570, 570, 570, 550], "900 K": [590, 590, 580, 560]}}, "undoped_seebeck_coefficient_microvolt_per_K": {"300 K": -4, "600 K": -9, "900 K": -14}, "undoped_seebeck_coefficient_with_scattering_by_density_of_states_microvolt_per_K": {"300 K": -7, "600 K": -11, "900 K": -14}, "undoped_seebeck_coefficient_by_axis_microvolt_per_K": {"a": {"300 K": -2, "600 K": -5, "900 K": -9}, "c": {"300 K": -7, "600 K": -12, "900 K": -17}}, "undoped_conductivity_over_relaxation_time_1e18_per_ohm_m_s": {"300 K": 360, "600 K": 360, "900 K": 360}, "undoped_conductivity_over_relaxation_time_by_axis_1e18_per_ohm_m_s": {"a": {"300 K": 250, "600 K": 250, "900 K": 240}, "c": {"300 K": 570, "600 K": 570, "900 K": 590}}, "undoped_carriers_of_each_sign_per_cm3": {"300 K": 2.1e+21, "600 K": 2.1e+21, "900 K": 2.3e+21}, "fermi_level_below_the_valence_band_top_eV": {"300 K": [0.7, 0.7, 0.7, 0.76], "600 K": [0.7, 0.7, 0.7, 0.76], "900 K": [0.69, 0.7, 0.7, 0.76]}, "conductivity_mass_in_electron_masses": {"300 K": [0.3, 0.3, 0.3, 0.34], "600 K": [0.31, 0.31, 0.31, 0.35], "900 K": [0.33, 0.33, 0.33, 0.37]}, "seebeck_mass_in_electron_masses": {"300 K": [0.68, 0.68, 0.68, 0.64], "600 K": [0.65, 0.65, 0.65, 0.61], "900 K": [0.63, 0.63, 0.62, 0.59]}, "overlap_of_these_bands_eV": 1.57}, "structure": {"cell": {"a": 5.422, "c": 3.119}, "sites": [["Er", "1a", 0, 0, 0], ["Ir", "3g", 0.5, 0, 0.5], ["B", "2c", "1/3", "2/3", 0]], "relaxed_in": "r²SCAN", "starting_structure": "a measured one from the Crystallography Open Database"}, "ground_state": {"method": "r²SCAN", "program": "our DFT code", "energy_above_hull_meV_per_atom": 5, "magnetic_order_without_4f_moments": "none"}, "notes_on_the_results": {"notes": ["HSE06's levels were calculated at every k-point. A rough fit to them, from r²SCAN's bands, served only to choose the first of those k-points.", "The bands have an overlap of 1.57 eV, against an overlap of 1.51 eV in r²SCAN. A narrow gap or an overlap can change much with the method, and these results with it. The 4f electrons of Er are held in the core. That leaves out their moments, which would scatter the carriers, and their levels, which may lie in the gap and trap them.", "Within 0.3 eV of their top, the valence bands have maxima at a point near k = (0.48, 0.04, 0.33) (6 valleys) and at a point near k = (0.48, 0, 0.33) (2 valleys, 0.01 eV lower). Here k is in the reciprocal axes of the conventional cell. Valleys with a barrier of under 15 meV between them count as one. Where two bands cross, the interpolation can make the crossing look like a valley.", "These bands leave out spin–orbit coupling, which our DFT code can't give with the PAW files that we made to hold 4f in the core. It would change the coefficient wherever it splits or moves a band's edge.", "The sums count the calculated bands' states within 1.2 eV of the band edges, with BoltzTraP2's limit on the Fermi function's argument (fd._FD_XMAX) set to 60. For the second set, our script finds the mean squared velocity at each energy in bins of 0.005 meV, on up to eight randomly shifted k-meshes.", "BoltzTraP2 interpolated the bands from 635 k-points that symmetry leaves distinct, and misses further points in and around the overlap by about 11 meV. As a check, the sums were repeated with those further points in the interpolation, and on a coarser mesh of the interpolated bands, each time with other random shifts. That changes the given tables of Seebeck coefficients and conductivities by 1% or less, with a coefficient's size taken as at least 86 μV/K and at most 500.", "If the real crystal has a gap, even HSE06 may leave it too narrow or closed, since the structure was relaxed without one, which can move the bonds that set it.", "The undoped crystal's own electrons and holes change the coefficient by 10 μV/K or more up to 10²¹ per cm³ at 300 K, up to 10²¹ at 600 K and up to 10²¹ at 900 K, and the second set's often at heavier doping and lower temperature too. Those values, of which some even have their sign reversed, hang on the overlap, and on giving electrons and holes the same relaxation time.", "The undoped values hang on the overlap, and the coefficient above all on the assumption that electrons and holes have the same relaxation time.", "No doping that was calculated gives the coefficient the carriers' own sign, so they have no power factor.", "The remaining notes are on the crystal's structure and ground state.", "The crystal's relaxation began in space group C2/m with 6 atoms in the primitive cell, and ended within 0.03 Å of the higher symmetry of space group P6/mmm."]}, "run_times": {"this_property": ["Our DFT code, r²SCAN single point with band energies, 8 runs (6 atoms, 704 k-points): from 10 s (bands at 33 k-points) to 21 s (bands at 275 k-points) on 4 vCPUs (AMD EPYC), summing to 1.8 min.", "Gaussian-process model of a hybrid's correction to the bands, 5 runs: 1 to 2 s each on 4 vCPUs (Intel Xeon), summing to 6 s.", "Our DFT code, HSE06 single point with band energies, 9 runs (6 atoms, 96 k-points, light settings): from 69 s (bands at 9 k-points) to 45 min (bands at 332 k-points) on 16 vCPUs, summing to 94 min.", "BoltzTraP2, band interpolation and Boltzmann transport, 3 runs (6 atoms, 9 bands): from 72 s to 1.7 min (both of those: 635 irreducible k-points) on 4 vCPUs (AMD EPYC), summing to 4.2 min.", "BoltzTraP2, band interpolation and search for valleys (6 atoms, 9 bands, 635 irreducible k-points): 41 s on 4 vCPUs (AMD EPYC).", "Together these used 26 vCPU-hours."]}}